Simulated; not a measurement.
{"material": "A free film of monoclinic (P2₁/c) HfO2 with (110) faces, 5 layers of cations thick, at its crystal's own lattice, bare", "series": ["A free film of monoclinic (P2₁/c) HfO2 with (110) faces, at its crystal's own lattice, bare. What changes is the thickness.", "A free film of HfO2 with faces that come from the fluorite cube's {110}, 5 layers of cations thick, at its crystal's own lattice, bare. What changes is the phase and its face.", "A free film of a compound in the phase monoclinic (P2₁/c) with (110) faces, 5 layers of cations thick, at its crystal's own lattice, bare. What changes is the compound."], "method": "Plane-wave PAW DFT in VASP 6.6.1, with static nuclei and a 600 eV cutoff, on a neutral periodic film of Hf10O20 with 14 Å of vacuum and a dipole correction. It was cut from the crystal's r²SCAN+rVV10 structure (indexed on a cell of 5.087, 5.183 and 5.249 Å at 90.0°, 99.3° and 90.0°), with a face of 5.249 × 7.262 Å at 96.5°. Energies are on a 2×1 k-mesh that is shifted off Γ. Levels are on a 2×2 one with Γ, which can miss a band's edge, and so are HSE06's energies, as differences from r²SCAN+rVV10's. One-shot HSE06 is HSE06's energy and levels on r²SCAN+rVV10's orbitals, without self-consistency. There is no vibrational energy, substrate or electrode. The learned potential PET-MAD, with an electrostatic term of ours, relaxed 474 arrangements of a face on 1 cut between the layers of cations, with the inside held, and then 14 whole films. With its steps, r²SCAN+rVV10 relaxed 2 structures, and this is the lowest that keeps the phase. The others ended +0.12 eV from it. No larger cell was searched, and no other phase unless the film fell into it. Every atom was free, with no symmetry. The other functionals' values are single points on that structure and on its crystal's. Quantum ESPRESSO's are from its version 7.5, on PseudoDojo's norm-conserving files at 90 Ry. By our own marks, a film keeps its phase if at most a twentieth of its middle layers' bonds break, as few are new, and as vectors they lie within 0.42 Å of the crystal's on average. A bond that moves by over 1.2 Å counts as broken.", "known_errors": ["r²SCAN+rVV10's bare surface energies, as means over Wulff shapes, against 17 measured on oxides, nearly all by calorimetry on powders: 28% off on average (our mark is 25%), and 7 are too large in size; the changes between them are 79% off (mark 50%), and 37 of 49 go the right way. This missed our marks. The measurements disagree too: monoclinic ZrO2 has 3.45 J/m² by its heat of solution (Radha et al., 2009), and 1.93 by that of adsorbing water (Drazin and Castro, 2015).", "r²SCAN+rVV10's shifts of the outer atoms, against 18 from diffraction on TiO2, Al2O3, MgO and ZnO: 64% off on average (our mark is 40%), and 12 are too large in size; 16 of 18 have the right sign. This missed our marks.", "The crystals' ionisation energies in HSE06, one-shot or self-consistent, against 9 from photoemission on oxides and GaN: 7% off on average (our mark is 10%), and 3 are too large in size; the changes between them are 71% off (mark 50%), and 24 of 27 go the right way. This missed our marks.", "A search with twice the effort, from another seed, found a lower form, by over 0.02 J/m², in 0 of 40 bare films that keep their phase. The largest gain was 0.00 J/m², or 0% of their mean surface energy.", "The records give the forms so found, but a film with no such start may have missed as much.", "In PBEsol, Quantum ESPRESSO's energies for each area differ from VASP's by 1.1% on average, in 82 of our bare films.", "On average over the 348 of our bare HfO2 films that had both, one-shot HSE06 differs from self-consistent HSE06 by 0.3% in the energy for each area, +0.05 eV (+0.6%) in the ionisation energy and +0.13 eV (+2.5%) in the gap.", "Another code, our DFT code, with its own PAW files, puts the polar, antipolar and tetragonal crystals' r²SCAN+rVV10 energies over the monoclinic's within 2.1 meV per cation of VASP's, and within 3.5%."], "thickness_at_the_crystal's_density_nm": 0.9, "r²SCAN+rVV10_phase": "Of the 39 bonds that its middle has as cut, it has broken 0, and it has made 0 new. As vectors they lie 0.12 Å from the crystal's. The coordination there is 6.7. So it keeps its phase.", "energies": {"about": "The film's energy over that of its crystal, for the area of its two faces, so it's their mean.", "surface_energy_J_per_m2": {"r²SCAN+rVV10": 2.112, "r²SCAN": 1.874, "PBEsol": 1.753, "LDA": 1.982, "one-shot HSE06": 1.733, "HSE06": 1.727, "PBEsol in Quantum ESPRESSO": 1.754, "spread_as_percent_of_the_main_value": 18}, "the_compound's_usual_phase": "monoclinic (P2₁/c)", "the_film's_energy_over_that_phase's_crystal_meV_per_cation": {"r²SCAN+rVV10": 998.6, "r²SCAN": 885.9, "PBEsol": 828.6, "LDA": 936.8, "one-shot HSE06": 819.1, "HSE06": 816.4}}, "r²SCAN+rVV10_stress": {"about": "The film's stress beyond its crystal's, as the mean of its two faces. It's positive where a face would shrink, and x is along the cell's first axis.", "surface_stress_N_per_m": {"xx": -0.43, "yy": 4.36, "xy": 0.08}}, "levels_eV": {"the_top's_vacuum_over_the_bottom's": {"r²SCAN+rVV10": 0.04, "r²SCAN": 0.04, "PBEsol": 0.05, "LDA": 0.05, "HSE06": 0.04}, "about_the_edges": "Against the vacuum beside each face. The film's own edges are its last filled and first empty levels, wherever in the film they lie. The crystal's edges are those of the bulk, placed by the mean potential at the middle layers' cations, so they leave out surface states and confinement.", "the_film's_own_edges": {"r²SCAN+rVV10": {"top": {"ionisation_energy": 5.67, "electron_affinity": 1.81}, "bottom": {"ionisation_energy": 5.63, "electron_affinity": 1.77}, "gap": 3.86}, "one-shot HSE06": {"top": {"ionisation_energy": 6.43, "electron_affinity": 1.56}, "bottom": {"ionisation_energy": 6.39, "electron_affinity": 1.52}, "gap": 4.88}, "HSE06": {"top": {"ionisation_energy": 6.35, "electron_affinity": 1.61}, "bottom": {"ionisation_energy": 6.32, "electron_affinity": 1.57}, "gap": 4.74}}, "the_crystal's_edges": {"r²SCAN+rVV10": {"top": {"ionisation_energy": 6.25, "electron_affinity": 1.7}, "bottom": {"ionisation_energy": 6.22, "electron_affinity": 1.66}, "gap": 4.56}, "one-shot HSE06": {"top": {"ionisation_energy": 6.99, "electron_affinity": 1.24}, "bottom": {"ionisation_energy": 6.95, "electron_affinity": 1.2}, "gap": 5.75}, "HSE06": {"top": {"ionisation_energy": 6.91, "electron_affinity": 1.26}, "bottom": {"ionisation_energy": 6.88, "electron_affinity": 1.22}, "gap": 5.65}}}, "r²SCAN+rVV10_structure": {"about": "Coordinations are Hoppe's effective ones, with their weighted bond lengths. An anion's charge is Bader's, with its hydrogens'. A face's anions are those down to 1.2 Å under its outer layer of cations.", "space_group_within_0.05_A": "P1", "its_cut_leaves_two_like_faces": false, "the_crystal": {"coordination": 6.8, "bond_A": 2.125, "bader_charge_e": 2.65, "anions": ["4 O on 3 cations at 2.08 Å, -1.30 e", "4 O on 4 cations at 2.19 Å, -1.35 e"]}, "layers_of_cations_from_the_top": {"coordination": [4.5, 6.7, 6.7, 6.5, 5.3], "bond_A": [2.04, 2.137, 2.118, 2.123, 2.063], "bader_charge_e": [2.57, 2.64, 2.65, 2.63, 2.58]}, "spacings_between_them_A": [1.862, 1.587, 2.187, 1.295], "their_changes_from_the_crystal's_percent": [-11.4, 5.6, 4.1, -13.9], "each_face's_anions_and_any_foreign_ones_inside": {"top": ["2 O on 2 cations at 2.01 Å, -1.25 e", "2 O on 3 cations at 2.16 Å, -1.34 e"], "bottom": ["1 O on 2 cations at 1.98 Å, -1.24 e", "4 O on 3 cations at 2.10 Å, -1.31 e"]}, "cell_A": [[5.249, 0.0, 0.0], [-0.822, 7.215, 0.0], [0.0, 0.0, 22.1]], "fractional_positions": {"O": "0.7821 0.7361 0.6839; 0.9782 0.2497 0.6463; 0.5042 0.2582 0.6431; 0.3411 0.8774 0.6423; 0.0457 0.5606 0.5787; 0.5399 0.5503 0.5776; 0.7223 0.9263 0.5699; 0.2260 0.0454 0.5384; 0.8971 0.2740 0.5162; 0.4118 0.3688 0.4839; 0.0578 0.7531 0.4798; 0.5631 0.7725 0.4746; 0.6427 0.0767 0.4162; 0.1340 0.0631 0.4112; 0.7713 0.4760 0.4091; 0.2846 0.5535 0.3804; 0.0062 0.7919 0.3340; 0.5293 0.8871 0.3218; 0.1367 0.2723 0.3196; 0.6623 0.2909 0.3161", "Hf": "0.6923 0.9919 0.6537; 0.7791 0.4873 0.6449; 0.2441 0.3046 0.5735; 0.3289 0.7894 0.5567; 0.7701 0.5256 0.4987; 0.8782 0.0032 0.4878; 0.3385 0.8307 0.3973; 0.4147 0.3006 0.3913; 0.8532 0.0494 0.3384; 0.9520 0.5048 0.3330"}}, "run_times": ["a search of the faces with the learned potential PET-MAD, 2 runs (30 atoms): 256 to 360 s each on 16 vCPUs (Intel Xeon).", "a film's PBEsol single point in Quantum ESPRESSO (30 atoms): 238 s on 16 vCPUs (Intel Xeon).", "a crystal's PBEsol single point in Quantum ESPRESSO (12 atoms): 38 s on 8 vCPUs (AMD EPYC)."]}